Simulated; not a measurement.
{"series": "AlH3Br* + TiBr3* → TiHBr3* + AlH2Br*, on the clean faces of conductors", "what_changes": "the face", "about": "These values are gathered from the members' own records, and the series may have further members that aren't given here. A pair of members is compared in the methods that have both. The methods disagree on it if two put it in opposite orders, each by more than any stated margin, and it's otherwise too close to tell if one is within that margin. Signs are counted likewise. A percentage is null where the mean size is within the margin. Agreement between methods doesn't show that they're right.", "quantities": [{"quantity": "the reaction's energy, in eV", "methods_and_checks": ["Plane-wave PAW DFT. rev-vdW-DF2 made the structures and vibrations, from starts that learned potentials proposed, and r²SCAN+rVV10, optB88-vdW and RPBE are single points on those structures. optB88-vdW is close kin to rev-vdW-DF2, so their agreement shows little, and RPBE has no dispersion, so it binds large fragments too weakly. A star marks what is adsorbed. Each fragment is alone in its cell on a clean face, where a film that grows is crowded and rough. Energies are electronic, with no zero-point energy unless they say so. Against 9 binding energies of H, O and small molecules on Ru, Rh and Ir, derived from measurements, the mean absolute error was 0.33 eV (29% of the mean size) in rev-vdW-DF2, 0.49 (43%) in r²SCAN+rVV10, 0.33 (29%) in optB88-vdW and 0.29 (25%) in RPBE. In rev-vdW-DF2, all of them were too strong. RPBE's error is mostly that of NH₃ and two alkanes, which it binds too weakly or not at all. In rev-vdW-DF2, 7 differences between them of over 0.2 eV (0.61 on average) were 25% off, and 100% had the right sign. So rev-vdW-DF2 missed our pass mark (0.2 eV and 25%, with differences under 50% off and 85% right in sign). Trends between faces are barely tested. No measured case had a halogen, a precursor or a large ligand, or was on Mo or a compound. In all 26 whole reactions that were checked against tabulated enthalpies (of metal halides, carbonyls and RuO₄), all four methods put the way from the gaseous precursor to the film too far uphill, by a mean 1.6 to 1.9 eV a molecule (47% to 57% of the mean size). Their spread doesn't show this error, and how it's shared among the steps is unknown."], "members": [{"member": "Al₃Ti(110)", "note": "TiBr3* has a moment in r²SCAN+rVV10 that differs from rev-vdW-DF2's by over 2 μB, so that energy may include the slab's own magnetism. TiBr3* had the program's warning on its electronic state: unconfirmed state.", "rev-vdW-DF2": -0.45, "r²SCAN+rVV10": -0.35, "optB88-vdW": -0.48, "RPBE": -0.47}, {"member": "γ-TiAl(110)", "note": "AlH3Br* is 0.11 eV higher in rev-vdW-DF2 in the lowest pose found with no bond past the usual limit. TiBr3* has a moment, but r²SCAN+rVV10 would make the whole slab a magnet. So that method ran without spin, and its energy includes rev-vdW-DF2's change with spin, of -0.00 eV. TiBr3* has a moment in RPBE that differs from rev-vdW-DF2's by over 2 μB, so that energy may include the slab's own magnetism. AlH2Br* is 0.13 eV higher in rev-vdW-DF2 in the lowest pose found with no bond past the usual limit.", "rev-vdW-DF2": -0.25, "r²SCAN+rVV10": -0.28, "optB88-vdW": -0.24, "RPBE": -0.16}], "agreement": {"margin": 0.05, "all methods but RPBE": {"on_each_member's_sign": {"agree": 2, "disagree": 0}, "on_each_pair's_order": {"agree": 1, "disagree": 0}}, "all methods": {"on_each_member's_sign": {"agree": 2, "disagree": 0}, "on_each_pair's_order": {"agree": 1, "disagree": 0}}, "r²SCAN+rVV10 against rev-vdW-DF2": {"on_each_member's_sign": {"agree": 2, "disagree": 0}, "on_each_pair's_order": {"agree": 1, "disagree": 0}, "mean_difference": 0.035, "mean_absolute_difference_as_percent_of_the_mean_size": 18.6, "mean_absolute_difference_in_changes_between_members_as_percent_of_their_mean_size": 65.0}, "optB88-vdW against rev-vdW-DF2": {"on_each_member's_sign": {"agree": 2, "disagree": 0}, "on_each_pair's_order": {"agree": 1, "disagree": 0}, "mean_difference": -0.01, "mean_absolute_difference_as_percent_of_the_mean_size": 5.7, "mean_absolute_difference_in_changes_between_members_as_percent_of_their_mean_size": 20.0}, "RPBE against rev-vdW-DF2": {"on_each_member's_sign": {"agree": 2, "disagree": 0}, "on_each_pair's_order": {"agree": 1, "disagree": 0}, "mean_difference": 0.035, "mean_absolute_difference_as_percent_of_the_mean_size": 15.7, "mean_absolute_difference_in_changes_between_members_as_percent_of_their_mean_size": 55.0}}}, {"quantity": "the barrier, as the rise from the reactants to the highest of them, the top and the products, in eV", "methods_and_checks": ["Plane-wave PAW DFT. rev-vdW-DF2 made the structures and vibrations, from starts that learned potentials proposed, and r²SCAN+rVV10, optB88-vdW and RPBE are single points on those structures. optB88-vdW is close kin to rev-vdW-DF2, so their agreement shows little, and RPBE has no dispersion, so it binds large fragments too weakly. A star marks what is adsorbed. Each fragment is alone in its cell on a clean face, where a film that grows is crowded and rough. Energies are electronic, with no zero-point energy unless they say so. Against 15 barriers of small molecules on Ru, Rh, Ir and NiAl, derived from measurements (three are those of functionals that match molecular beams, one of them RPBE), the mean absolute error was 0.41 eV (46% of the mean size) in rev-vdW-DF2, 0.50 (55%) in r²SCAN+rVV10, 0.35 (39%) in optB88-vdW and 0.16 (18%) in RPBE. On average rev-vdW-DF2 put the 7 from the gas 0.56 eV (77%) too low, the 5 splittings on the surface 0.29 eV (31%) too low and the 3 recombinations 0.28 eV (22%) too high. In rev-vdW-DF2, 29 differences between them of over 0.2 eV (0.87 on average) were 58% off, and 86% had the right sign. So rev-vdW-DF2 missed our pass mark (0.2 eV and 25%, with differences under 50% off and 85% right in sign). RPBE met it. Trends between faces are barely tested. No measured case had a halogen, a precursor or a large ligand, or was on Mo or a silicide. In all 26 whole reactions that were checked against tabulated enthalpies (of metal halides, carbonyls and RuO₄), all four methods put the way from the gaseous precursor to the film too far uphill, by a mean 1.6 to 1.9 eV a molecule (47% to 57% of the mean size). Their spread doesn't show this error, and how it's shared among the steps is unknown."], "members": [{"member": "Al₃Ti(110)", "note": "In DFT a rough band between a minimum of the reactants and one of the products showed no saddle above both, so the top is the highest minimum on it. TiBr3* has a moment in r²SCAN+rVV10 that differs from rev-vdW-DF2's by over 2 μB, so that energy may include the slab's own magnetism. TiBr3* had the program's warning on its electronic state: unconfirmed state.", "rev-vdW-DF2": 0.21, "r²SCAN+rVV10": 0.37, "optB88-vdW": 0.2, "RPBE": 0.28}, {"member": "γ-TiAl(110)", "note": "Further bonds part past its top. AlH3Br* is 0.11 eV higher in rev-vdW-DF2 in the lowest pose found with no bond past the usual limit. TiBr3* has a moment, but r²SCAN+rVV10 would make the whole slab a magnet. So that method ran without spin, and its energy includes rev-vdW-DF2's change with spin, of -0.00 eV. TiBr3* has a moment in RPBE that differs from rev-vdW-DF2's by over 2 μB, so that energy may include the slab's own magnetism. AlH2Br* is 0.13 eV higher in rev-vdW-DF2 in the lowest pose found with no bond past the usual limit.", "rev-vdW-DF2": 0.12, "r²SCAN+rVV10": 0.1, "optB88-vdW": 0.13, "RPBE": 0.27}], "agreement": {"margin": 0.05, "all methods but RPBE": {"on_each_member's_sign": {"agree": 2, "disagree": 0}, "on_each_pair's_order": {"agree": 1, "disagree": 0}}, "all methods": {"on_each_member's_sign": {"agree": 2, "disagree": 0}, "on_each_pair's_order": {"agree": 0, "disagree": 0, "too_close_to_tell": 1}}, "r²SCAN+rVV10 against rev-vdW-DF2": {"on_each_member's_sign": {"agree": 2, "disagree": 0}, "on_each_pair's_order": {"agree": 1, "disagree": 0}, "mean_difference": 0.07, "mean_absolute_difference_as_percent_of_the_mean_size": 54.5, "mean_absolute_difference_in_changes_between_members_as_percent_of_their_mean_size": 200.0}, "optB88-vdW against rev-vdW-DF2": {"on_each_member's_sign": {"agree": 2, "disagree": 0}, "on_each_pair's_order": {"agree": 1, "disagree": 0}, "mean_difference": 0.0, "mean_absolute_difference_as_percent_of_the_mean_size": 6.1, "mean_absolute_difference_in_changes_between_members_as_percent_of_their_mean_size": 22.2}, "RPBE against rev-vdW-DF2": {"on_each_member's_sign": {"agree": 2, "disagree": 0}, "on_each_pair's_order": {"agree": 0, "disagree": 0, "too_close_to_tell": 1}, "mean_difference": 0.11, "mean_absolute_difference_as_percent_of_the_mean_size": 66.7, "mean_absolute_difference_in_changes_between_members_as_percent_of_their_mean_size": 88.9}}}]}